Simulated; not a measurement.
{"formula": "RhO(OH)", "space_group": "Pmn2_1", "property": "effective masses", "method": {"name": "r²SCAN without spin–orbit coupling or phonons, as the bare bands' conductivity masses, averaged over each edge's carriers at 300 K", "program": "The DFT code and BoltzTraP2 26.3.1", "known_error": "We have no test on the edges of a gap that may lie between d levels, whose masses depend strongly on the functional."}, "notes": ["A carrier's mass is the harmonic mean over directions.", "The distance to the next band is the least at one k-point, among the states within 0.1 eV of the edge.", "Coordinates of k are in the reciprocal axes of the conventional cell.", "The remaining notes are on the crystal's structure and ground state.", "In our tests on compounds of Rh, Ir, Pd, Pt or Au with oxygen or a halogen, the gap in r²SCAN was typically 30 to 50% narrower than HSE06's, which may itself be too wide."], "caution": "Some of these results are doubtful; see the notes after them.", "structure": {"cell": {"a": 3.095, "b": 4.938, "c": 4.323}, "sites": [["Rh", "2a", 0, 0.2416, 0], ["O", "2a", 0, 0.6102, 0.2333], ["O", "2a", 0, 0.8894, 0.7632], ["H", "2a", 0, 0.7312, 0.0327]], "relaxed_in": "r²SCAN", "starting_structure": "a calculated one from the Alexandria database"}, "values": {"electron_mass_mₑ": 1.8, "electron_masses_by_direction_mₑ": {"along c": 1.6, "along a": 1.8, "along b": 2.2}, "electron_density_of_states_mass_mₑ": 3.1, "effective_density_of_conduction_states_at_300_K_per_cm3": 1.4e+20, "conduction_bottom_at": "near k = (0, 0.17, 0)", "distance_to_the_next_conduction_band_eV": 0.11, "hole_mass_mₑ": 2.4, "hole_masses_by_direction_mₑ": {"along c": 1.3, "along a": 3.7, "along b": 5.1}, "hole_density_of_states_mass_mₑ": 8.6, "effective_density_of_valence_states_at_300_K_per_cm3": 6.3e+20, "valence_top_at": "near k = (0.44, 0.22, 0)", "distance_to_the_next_valence_band_eV": 0.0}, "ground_state": {"method": "r²SCAN", "program": "dft", "energy_above_hull_meV_per_atom": 0, "magnetic_order": "none"}, "notes_on_the_results": {"notes": ["HSE06 puts the conduction bottom at Γ, so the electrons' masses may differ from these.", "HSE06 puts the valence top at zone-boundary point k = (0.5, 0, 0), so the holes' masses may differ from these.", "The gap of these bands, 1.37 eV, is well under HSE06's with spin–orbit coupling, 2.74, but HSE06 can overstate the gaps of such compounds, so either may be the nearer."]}, "run_times": {"this_property": ["r²SCAN single point with band energies, 6 runs (8 atoms, 144 k-points): from 4 s (bands at 2 k-points) to 12 s (bands at 320 k-points) on 4 vCPUs (AMD EPYC), summing to 53 s.", "BoltzTraP2, band interpolation and Boltzmann transport (8 atoms, 4 bands, 657 irreducible k-points): 13 s on 4 vCPUs (Intel Xeon).", "Together these used 4.4 vCPU-minutes."]}}